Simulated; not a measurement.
{"formula": "YRhBi2", "space_group": "I4/mmm", "property": "band gap", "method": {"name": "HSE06, without phonons or spin–orbit coupling", "program": "dft", "known_error": "In our tests HSE06 closed several narrow gaps, of up to 0.3 eV, and an optical one of 0.75 eV. A zero can also be false where the real crystal has a lower symmetry."}, "notes": ["The run keeps the crystal's symmetry, so it could miss a gap that needs orbitals or charges to order.", "An atomic sphere holds only a third to three quarters of a 4d or 5d ion's spin.", "The remaining notes are on the crystal's structure and ground state.", "The magnetic orders were compared without spin–orbit coupling, which is strong on Rh, and can change which is lowest."], "caution": "The crystal's structure or ground state is in some doubt; see the notes after the results.", "structure": {"cell": {"a": 4.54, "c": 19.021}, "sites": [["Y", "4e", 0, 0, 0.1374], ["Rh", "4d", 0, 0.5, 0.25], ["Bi", "4c", 0, 0.5, 0], ["Bi", "4e", 0, 0, 0.3319]], "relaxed_in": "r²SCAN+rVV10", "starting_structure": "a calculated one from the Alexandria database"}, "values": {"band_gap_eV": 0.0, "sizes_of_the_largest_moments_within_atomic_spheres_μB": {"Rh": 0.61}}, "ground_state": {"method": "r²SCAN+rVV10", "program": "dft", "energy_above_hull_meV_per_atom": 78, "band_gap_eV": 0.0, "band_gap_with_spin_orbit_eV": 0.0, "magnetic_order": "ferromagnetic"}, "notes_on_the_results": {"notes": ["Neither spin has a gap at the Fermi level in HSE06.", "The remaining notes are on the crystal's structure and ground state.", "DFT often gives a metal weak moments that the real one lacks, so this one's may not be real."]}, "run_times": {"this_property": ["HSE06 single point with band energies (8 atoms, 72 k-points, bands at 8 k-points, spin-polarised): 51 s on 16 vCPUs (Intel Xeon).", "HSE06 single point (8 atoms, 72 k-points, spin-polarised): 25 s on 16 vCPUs (Intel Xeon).", "Together these used 20 vCPU-minutes."]}}